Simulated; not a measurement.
{"formula": "Sc3IrC4", "space_group": "Immm", "property": "Raman spectrum", "method": {"name": "harmonic modes at Γ, from force constants by perturbation theory in r²SCAN", "program": "The DFT code, with our own scripts for the modes and their symmetries", "known_error": "In our tests on 8 metals, half of 23 measured Raman lines were met within 2.1%, but three were 13 to 15% off."}, "notes": ["Only a few kinds of bond are examined in naming a mode's motion, so it may also stretch others.", "The lines' areas aren't calculated.", "The k-points can move a metal's low modes far: in our tests a denser mesh raised one by half in one metal, and made a large imaginary one real in another.", "Wavevectors q are in the reciprocal axes of the conventional cell.", "The values leave out spin–orbit coupling.", "The remaining notes are on the crystal's structure and ground state.", "A measured crystal that otherwise matches it is reported with a distortion to a lower symmetry, which the calculated one lacks."], "caution": "Some of these results are doubtful; see the notes after them.", "structure": {"cell": {"a": 3.447, "b": 4.432, "c": 12.187}, "sites": [["Sc", "2a", 0, 0, 0], ["Sc", "4j", 0.5, 0, 0.3094], ["Ir", "2c", 0.5, 0.5, 0], ["C", "8l", 0, 0.3364, 0.3722]], "relaxed_in": "r²SCAN", "starting_structure": "a calculated one from the Materials Project"}, "values": {"lines_allowed_by_symmetry": 9, "strongest_line_cm-1": null, "strongest_line_percent_of_area": null, "strongest_line_efficiency_1e-9_per_cm_per_sr": null, "total_efficiency_1e-9_per_cm_per_sr": null, "lines": [{"frequency_cm-1": 231, "symmetry": "B2g", "kinetic_energy_and_motion": "Sc 98%"}, {"frequency_cm-1": 302, "symmetry": "B3g", "kinetic_energy_and_motion": "Sc 92%"}, {"frequency_cm-1": 310, "symmetry": "Ag", "kinetic_energy_and_motion": "Sc 99%"}, {"frequency_cm-1": 358, "symmetry": "B2g", "kinetic_energy_and_motion": "C 98%; shifts C₂ groups"}, {"frequency_cm-1": 437, "symmetry": "B3g", "kinetic_energy_and_motion": "C 93%; shifts C₂ groups"}, {"frequency_cm-1": 478, "symmetry": "B1g", "kinetic_energy_and_motion": "C 100%; turns C₂ groups"}, {"frequency_cm-1": 559, "symmetry": "Ag", "kinetic_energy_and_motion": "C 99%; shifts C₂ groups"}, {"frequency_cm-1": 620, "symmetry": "B3g", "kinetic_energy_and_motion": "C 99%; turns C₂ groups"}, {"frequency_cm-1": 1089, "symmetry": "Ag", "kinetic_energy_and_motion": "C 100%; stretches C–C"}], "optical_modes_by_where_symmetry_allows_them": {"Raman": "3Ag + B1g + 2B2g + 3B3g", "infrared": "4B1u + 4B2u + 3B3u", "neither Raman nor infrared": "Au"}}, "ground_state": {"method": "r²SCAN", "program": "dft", "energy_above_hull_meV_per_atom": 0, "magnetic_order": "none"}, "notes_on_the_results": {"notes": ["In r²SCAN the crystal has no gap, so any laser would be in resonance.", "Its harmonic spectrum, by frozen waves, has a mode of 73i cm⁻¹ at q = (1/2, 1/2, 1/2), so the crystal may distort at 0 K, and all of this is for the undistorted structure."]}, "run_times": {"this_property": ["r²SCAN DFPT Γ-point phonons with their ground state (8 atoms, 960 k-points): 6.9 min on 16 vCPUs (AMD EPYC)."]}}